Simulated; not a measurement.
{"formula": "GdRhSi", "space_group": "Pnma", "property": "surface energy and work function", "of": {"face": "(1 0 1)", "termination": "Gd2Si, with Rh at 0.47 Å beneath it as cut"}, "method": {"name": "r²SCAN on a slab", "program": "dft", "known_error": "In our r²SCAN tests on four faces of Fe and Ni, work functions were 0.25 to 1.0 eV too low, and Fe's mean surface energy matched measurement; other magnets' are untested."}, "notes": ["The slab was started in the crystal's magnetic order, and no other was tried at the face.", "The surface stress is rough: in our test on one face of a metal, it went from 0.8 to 1.9 N/m with the mesh and the thickness.", "The moments are sizes, for each element's outermost atoms, however deep those lie. Each is within a sphere whose radius is about 0.4 of its atom's shortest bond, so a change in that bond at the face changes the value by that alone.", "The cut breaks 13.9 Gd–Gd (3.42 to 3.64 Å), 13.9 Gd–Rh (3.05 to 3.41 Å), 13.9 Gd–Si (3.01 to 3.03 Å) and 4.6 Rh–Si (2.59 Å) bonds per nm², for the two new faces together.", "The slab is bare and stoichiometric. A learned potential (PET-OMat, with Tb for Gd) chose its cut and starting positions, from which r²SCAN relaxed it. A reconstruction may have been missed, and no other thickness was tried.", "The remaining notes are on the crystal's structure and ground state.", "r²SCAN can choose the wrong magnetic order in a metal."], "caution": "The crystal's structure or ground state is in some doubt; see the notes after the results.", "structure": {"cell": {"a": 7.032, "b": 4.288, "c": 7.253}, "sites": [["Gd", "4c", 0.0066, 0.25, 0.1841], ["Rh", "4c", 0.3519, 0.25, 0.9293], ["Si", "4c", 0.1988, 0.25, 0.6048]], "relaxed_in": "r²SCAN", "starting_structure": "a calculated one from the Open Quantum Materials Database", "slab": {"atoms": 48, "thickness_A": 20.2, "surface_cell": {"a": 4.29, "b": 10.1, "gamma": 90.0}}}, "values": {"surface_energy_J_per_m2": 1.13, "work_function_eV": 2.73, "tensile_surface_stress_averaged_over_directions_N_per_m": 1.6, "outer_atoms_move_out_from_slab_middle_A": {"Gd": 0.0, "Si": -0.12}, "moment_within_spheres_of_topmost_atoms_μB": {"Gd": 7.11}, "their_moment_within_spheres_in_the_crystal_μB": {"Gd": 7.1}}, "ground_state": {"method": "r²SCAN", "program": "dft", "energy_above_hull_meV_per_atom": 16, "magnetic_order": "antiferromagnetic", "kind_of_order_is_decided_in_this_method": false}, "notes_on_the_results": {"notes": ["The remaining notes are on the crystal's structure and ground state.", "Another structure of this formula, one built by analogy with a form of GdCoSi, in space group P4/nmm, lies 7 meV per atom below the crystal.", "The magnetic order is undecided, since the lowest states are too close to rank with confidence."]}, "run_times": {"this_property": ["The learned potential PET-OMat, first guess at the structure, which DFT may not use (24 atoms): 8 s on 4 vCPUs (Intel Xeon).", "The learned potential PET-OMat, screening and relaxations of candidate slabs, 4 runs: from 14 s (at most 107 atoms) to 4.4 min (at most 96 atoms, 12 faces) on 16 vCPUs (AMD EPYC), summing to 8.6 min.", "r²SCAN relaxation in a fixed cell, 4 runs (48 atoms, spin-polarised, cell with vacuum): from 2.0 min to 4.4 min (both of those: 27 k-points, 6 steps) on 16 vCPUs (AMD EPYC), summing to 13 min.", "r²SCAN single point, 7 runs (spin-polarised): from 2.3 min (24 atoms, 468 k-points) to 5.1 min (48 atoms, 52 k-points, cell with vacuum) on 16 vCPUs (AMD EPYC), summing to 22 min.", "Together these used 12 vCPU-hours.", "These runs were for 4 cuts of its faces together."]}}